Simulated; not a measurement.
{"formula": "SrLa4Al4TiO15", "space_group": "Pmma", "property": "relaxed structure and formation energy", "method": {"name": "r²SCAN", "program": "dft", "known_error": "On oxides and halides in our tests, it missed measured formation enthalpies by 0.07 eV per atom and volumes by 1% on average. Its competing phases and elements may have used any of our builds. Put on one zero, their energies agreed within 0.13 meV per atom in nine of ten, but about one magnetic run in fifty ended in another state."}, "notes": ["A learned potential took the relaxation's first steps, and DFT finished it. No distortion of lower symmetry was looked for, except any that an order of spins or orbitals brings, so the crystal may be unstable against one.", "The hull is built from a list of measured and predicted phases of these elements, in the same method. Most of those were relaxed by a learned potential and then loosely by DFT, which in a few left the potential's cell as it was.", "In our tests the cohesive energies of 22 transition metals missed by 0.4 eV per atom on average, and a compound carries its elements' errors in proportion.", "A label such as La1 counts that element's sites, in the structure's order.", "The relaxed crystal is itself among the listed phases, one from the Materials Project.", "The gap in r²SCAN is typically 20 to 30% too narrow, by our tests."], "caution": "Some of these results are doubtful; see the notes after them.", "values": {"formation_energy_eV_per_atom": -3.577, "energy_above_hull_meV_per_atom": 7, "cohesive_energy_eV_per_atom": 6.74, "band_gap_eV": 2.65, "density_g_per_cm3": 6.23, "volume_Å3_per_atom": 11.08, "magnetic_order": "none", "dimensions_of_bonding": 3, "is_polar": false, "nearest_neighbours_Å": {"Al–O": 1.89, "Ti–O": 1.91, "La–O": 2.62, "Sr–O": 2.69}, "neighbours": {"Sr": "12 O at 2.69 to 2.87 Å [SrO₁₂ cuboctahedron]", "La1, La2, La3 and La4": "12 O at 2.62 to 2.72 Å [LaO₁₂ cuboctahedron]", "Al1, Al2, Al3 and Al4": "6 O at 1.89 to 1.91 Å [AlO₆ octahedron]", "Ti": "6 O (2 at 1.91 and 4 at 1.94 Å) [TiO₆ octahedron]", "O1": "2 Ti at 1.94 Å (180° apart) and 4 Sr at 2.74 Å", "O2, O4, O5, O6, O8, O9 and O10": "2 Al at 1.89 to 1.91 Å (179 to 180° apart) and 4 La at 2.64 to 2.69 Å", "O3": "2 Al at 1.91 Å (177° apart), 3 La (1 at 2.62 and 2 at 2.69 Å) and 1 Sr at 2.75 Å", "O7": "2 Ti at 1.91 Å (178° apart), 3 Sr (2 at 2.69 and 1 at 2.87 Å) and 1 La at 2.72 Å", "O11": "1 Al at 1.89 Å, 1 Ti at 1.94 Å (Al–O–Ti 178°), 2 La at 2.70 Å and 2 Sr at 2.71 Å"}, "shortest_distances_of_other_pairs_Å": {"La–Al": 3.26, "Sr–Ti": 3.3, "Sr–Al": 3.31, "La–Ti": 3.36, "La–La": 3.77, "Al–Al": 3.79, "Sr–Sr": 3.82, "Ti–Ti": 3.82, "Al–Ti": 3.83, "Sr–La": 3.84}, "lowest_mixture_of_other_formulas": [{"formula": "LaAlO3", "space_group": "R-3c", "share_of_atoms": 0.8, "formation_energy_eV_per_atom": -3.617, "structure_is_from": "the Materials Project"}, {"formula": "SrTiO3", "space_group": "I4/mcm", "share_of_atoms": 0.2, "formation_energy_eV_per_atom": -3.454, "structure_is_from": "the Materials Project"}], "energy_above_that_mixture_meV_per_atom": 7}, "structure": {"cell": {"a": 5.381, "b": 3.819, "c": 26.957}, "sites": [["Sr", "2e", 0.25, 0, 0.053], ["La", "2e", 0.25, 0, 0.2522], ["La", "2e", 0.25, 0, 0.4505], ["La", "2e", 0.25, 0, 0.6484], ["La", "2e", 0.25, 0, 0.8455], ["Al", "2f", 0.25, 0.5, 0.1535], ["Al", "2f", 0.25, 0.5, 0.3515], ["Al", "2f", 0.25, 0.5, 0.5495], ["Al", "2f", 0.25, 0.5, 0.7473], ["Ti", "2f", 0.25, 0.5, 0.9479], ["O", "2b", 0, 0.5, 0], ["O", "2d", 0, 0.5, 0.5], ["O", "2e", 0.25, 0, 0.155], ["O", "2e", 0.25, 0, 0.3517], ["O", "2e", 0.25, 0, 0.5495], ["O", "2e", 0.25, 0, 0.7476], ["O", "2e", 0.25, 0, 0.9464], ["O", "4j", -0.0001, 0.5, 0.401], ["O", "4j", -0.0001, 0.5, 0.698], ["O", "4j", 0.0015, 0.5, 0.7971], ["O", "4j", 0.0006, 0.5, 0.8958]], "relaxed_in": "r²SCAN", "before_relaxation": {"source": "a calculated one from the Materials Project", "space_group": "Pmma", "cell": {"a": 5.418, "b": 3.847, "c": 27.138}, "sites": [["Sr", "2e", 0.25, 0, 0.053], ["La", "2e", 0.25, 0, 0.2515], ["La", "2e", 0.25, 0, 0.4501], ["La", "2e", 0.25, 0, 0.649], ["La", "2e", 0.25, 0, 0.8458], ["Al", "2f", 0.25, 0.5, 0.1533], ["Al", "2f", 0.25, 0.5, 0.351], ["Al", "2f", 0.25, 0.5, 0.5497], ["Al", "2f", 0.25, 0.5, 0.7478], ["Ti", "2f", 0.25, 0.5, 0.9478], ["O", "2b", 0, 0.5, 0], ["O", "2d", 0, 0.5, 0.5], ["O", "2e", 0.25, 0, 0.155], ["O", "2e", 0.25, 0, 0.3511], ["O", "2e", 0.25, 0, 0.5498], ["O", "2e", 0.25, 0, 0.7483], ["O", "2e", 0.25, 0, 0.9462], ["O", "4j", 0, 0.5, 0.4006], ["O", "4j", 0.0003, 0.5, 0.6985], ["O", "4j", 0.0014, 0.5, 0.7974], ["O", "4j", 0.0006, 0.5, 0.8958]]}}, "notes_on_the_results": {"notes": ["Through its 12 O, Sr shares faces with 4 Sr, 2 La, 2 Al and 6 Ti, and corners with 6 Sr and 6 La. Through its 12 O, La1 shares faces with 6 La and 8 Al, and corners with 1 Sr and 11 La. Through their 12 O, La2 and La3 each share faces with 6 La and 8 Al, and corners with 12 La. Through its 12 O, La4 shares faces with 2 Sr, 4 La, 6 Al and 2 Ti, and corners with 5 Sr and 7 La. Through its 6 O, Al1 shares faces with 2 Sr and 6 La, and corners with 4 Al (Al–O–Al 177 to 179°) and 2 Ti. Through their 6 O, Al2 to Al4 each share faces with 8 La, and corners with 6 Al (Al–O–Al 179 to 180°). Through its 6 O, Ti shares faces with 6 Sr and 2 La, and corners with 2 Al and 4 Ti (Ti–O–Ti 178 to 180°).", "The formation energy is relative to fcc Sr (ferromagnetic in r²SCAN, unlike the real metal; the moments lower that metal by about 8 meV per Sr atom), double hcp La, fcc Al, ω-Ti (lower in r²SCAN than its usual form) and O₂ molecules.", "Another structure of this formula, one from the Materials Project in space group Cmmm, lies 1 meV per atom above the crystal, which counts as a tie, and has nearly the same volume.", "No moments survive from a start with parallel spins.", "Whether the band gap is direct is left open, since the calculated cell is nearly 10 copies of a smaller one, whose bands it folds together."]}, "run_times": {"relaxation_and_ground_state": ["The learned potential PET-MAD, first guess at the structure, which DFT may not use (50 atoms): 33 s on 4 vCPUs (Intel Xeon).", "r²SCAN single point, 2 runs (50 atoms): 10 s (70 k-points) and 18 s (24 k-points, spin-polarised) on 16 vCPUs (AMD EPYC).", "r²SCAN relaxation (50 atoms, 24 k-points, 5 steps): 15 s on 16 vCPUs (AMD EPYC).", "r²SCAN single point with band energies, 2 runs (50 atoms, 24 k-points): 14 s (bands at 12 k-points) and 25 s (bands at 49 k-points) on 16 vCPUs (AMD EPYC).", "Together these used 24 vCPU-minutes."]}}